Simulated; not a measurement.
{"formula": "SrBiO3", "space_group": "C2/m", "property": "large polarons", "method": {"name": "r²SCAN, by Fröhlich's model and Feynman's solution of it, from the band masses, the Born charges and the vibrations at Γ", "program": "dft", "known_error": "In our tests on six simple semiconductors and halides, the electrons' coupling lay within 20% of the value that follows from measurements in five (listed by Devreese, arXiv:cond-mat/0004497) and was half of it in CuCl (whose measured phonon we took from memory), and holes, edges of d or f bands and compounds of Pb, Bi or Po weren't tested."}, "notes": ["Spin–orbit coupling is left out. Where an edge is made of the levels of Bi, other than s levels, it can change that carrier's mass severalfold, and the other values change with the mass.", "Masses are in electron masses, at the polar phonons' energy from each band edge, and α is the Fröhlich coupling. The model leaves out short-range forces, which can trap a carrier whatever its α.", "Here k is in the reciprocal vectors of the cell that is given."], "caution": "Some of these results are doubtful; see the notes after them.", "structure": {"cell": {"a": 10.366, "b": 6.044, "c": 6.062, "beta": 124.71}, "sites": [["Sr", "4i", 0.2475, 0, 0.7265], ["Bi", "2a", 0, 0, 0], ["Bi", "2d", 0, 0.5, 0.5], ["O", "4i", 0.264, 0, 0.1539], ["O", "8j", 0.0637, 0.2569, 0.3272]], "relaxed_in": "r²SCAN", "starting_structure": "a calculated one from the Alexandria database"}, "values": {"electron_frohlich_coupling": 1.47, "electron_polaron_binding_meV": 57, "electron_polaron_mass_m_e": 0.45, "hole_frohlich_coupling": 2.37, "hole_polaron_binding_meV": 95, "hole_polaron_mass_m_e": 1.5, "mean_longitudinal_polar_phonon_meV": 38}, "ground_state": {"method": "r²SCAN", "program": "dft", "energy_above_hull_meV_per_atom": 19, "magnetic_order": "none"}, "notes_on_the_results": {"notes": ["ε∞ is 7.09 and ε₀ is too large to be sure of, and 1/ε∞ − 1/ε₀, as a mean over directions, is 0.119. The longitudinal polar modes that screen most lie between 9 and 69 meV. One mean stands for them only roughly.", "Electrons, at the zone-boundary point k = (0, 0, 0.5): the conductivity mass is 0.33, and α uses ⟨√m⟩² = 0.36. Summed over the polar modes, α is 1.47, and with a mean phonon of 38 meV the length √(ħ/2mω) is 16.7 Å. The polaron is bound by 56.9 meV, and its mass is 0.45. Another valley at a point near k = (1, 0, −0.5), 0.12 eV further from the gap, is left out.", "Holes, at a point near k = (0.01, 0.47, 0.48): the conductivity mass is 0.80, and α uses ⟨√m⟩² = 1.0. Summed over the polar modes, α is 2.37, and with a mean phonon of 39 meV the length √(ħ/2mω) is 9.9 Å. The polaron is bound by 95.0 meV, and its mass is 1.5. With the band's anisotropy, the coupling is taken to add to the polaron's mass as α = 2.90 would in a round band. By direction and band, the masses run from about 0.53 to 6.9 or more, so one mass stands for them only roughly.", "With so narrow a calculated gap, ε∞ and a light band's mass can be far off, and the polarons' values with them.", "The remaining notes are on the crystal's structure and ground state.", "The crystal lies 19 meV per atom above another structure of this formula, a measured one (COD 1008815) in space group P2_1/c.", "At its size, the gap in r²SCAN is typically 20 to 40% too narrow, by our tests, and can be under half the real one."]}, "run_times": {"this_property": ["r²SCAN DFPT Γ-point phonons, permittivity and Born charges with their ground state (10 atoms, 144 k-points, 8×8×8 k-mesh for the density and further k-points of its own for the field's response): 91 s on 16 vCPUs (AMD EPYC).", "r²SCAN DFPT Γ-point phonons with their ground state (10 atoms, 576 k-points): 73 s on 16 vCPUs (AMD EPYC).", "r²SCAN single point with band energies, 2 runs (10 atoms, 144 k-points): 11 s (bands at 105 k-points) and 13 s (bands at 393 k-points) on 16 vCPUs (AMD EPYC).", "r²SCAN single point with band energies, 4 runs (10 atoms, 144 k-points): from 9 s (bands at 16 k-points) to 12 s (bands at 1 k-point) on 4 vCPUs (AMD EPYC), summing to 40 s.", "Together these used 53 vCPU-minutes."]}}